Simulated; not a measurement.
{"formula": "HfZn3", "space_group": "R-3m", "property": "electric field gradients and quadrupole couplings", "method": {"name": "r²SCAN", "program": "dft", "known_error": "In our tests on 74 crystals, 83 quadrupole couplings of various elements lay typically 10% from the measured ones, and within 25% four times in five, though small ones can be far off."}, "notes": ["The gradients are for atoms at rest. Vzz is the tensor's principal value of largest size. A coupling is the size of eQVzz/h, for the isotope's tabulated quadrupole moment Q (Stone, IAEA, INDC(NDS)-0833, 2021). A site's number counts its element's sites in the structure's order.", "Spin–orbit coupling is left out, which can move the gradients at and beside Hf. In our tests it moved some heavy elements' by next to nothing, and Bi's in Bi₂Se₃ by over half."], "caution": "Some of these results are doubtful; see the notes after them.", "structure": {"cell": {"a": 5.708, "c": 20.098}, "sites": [["Hf", "3a", 0, 0, 0], ["Hf", "6c", 0, 0, 0.218], ["Zn", "9e", 0.5, 0, 0], ["Zn", "18h", 0.1583, 0.8417, 0.5562]], "relaxed_in": "r²SCAN", "starting_structure": "a calculated one from the Alexandria database"}, "values": {"sites": {"Hf1": {"Vzz_1e21_V_per_m2": 16.9, "asymmetry": 0.0, "isotope": "177Hf", "quadrupole_coupling_size_MHz": 1375, "highest_NQR_line_MHz": 295}, "Hf2": {"Vzz_1e21_V_per_m2": 3.42, "asymmetry": 0.0, "isotope": "177Hf", "quadrupole_coupling_size_MHz": 279, "highest_NQR_line_MHz": 59.7}, "Zn1": {"Vzz_1e21_V_per_m2": 5.44, "asymmetry": 0.13, "Vzz_axis": "at 49° to its shortest bond (to Zn)", "isotope": "67Zn", "quadrupole_coupling_size_MHz": 16.1, "highest_NQR_line_MHz": 4.8}, "Zn2": {"Vzz_1e21_V_per_m2": 4.16, "asymmetry": 0.85, "Vzz_axis": "at 30° to its shortest bond (to Zn)", "isotope": "67Zn", "quadrupole_coupling_size_MHz": 12.3, "highest_NQR_line_MHz": 3.33}}}, "ground_state": {"method": "r²SCAN", "program": "dft", "energy_above_hull_meV_per_atom": 17, "magnetic_order": "none"}, "notes_on_the_results": {"notes": ["At Hf1 and Hf2, a coarser mesh of k-points may change the gradient by up to a quarter, or by 0.04 × 10²¹ V/m² where it is small.", "Where the asymmetry is near 1, Vzz's sign and axis say little.", "The remaining notes are on the crystal's structure and ground state.", "Another structure of this formula, one from the Materials Project in space group P6_3/mmc, lies 9 meV per atom below the crystal."]}, "run_times": {"this_property": ["r²SCAN single point with electric field gradients, 2 runs (12 atoms): 11 s (675 k-points) and 23 s (11×11×11 k-mesh) on 16 vCPUs (Intel Xeon)."]}}